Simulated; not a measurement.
{"formula": "RePCl9", "space_group": "P-1", "property": "Bader charges", "method": {"name": "r²SCAN+rVV10, with Bader's analysis of the density", "program": "our DFT code", "known_error": "In our tests on over 100 crystals, our DFT code's and VASP's mean charges of an element differed by 0.01 e in the median, and by about 0.3 e at most, in perchlorates, where our DFT code's match a calculation with all the electrons."}, "notes": ["A Bader charge is not an oxidation state: in a salt it's usually smaller, and in an alloy it also counts how the atoms share the space.", "Our own script averages the atoms' charges, and gives any maximum of the density on a bond between two like atoms of a non-metal or metalloid to those atoms.", "The values leave out spin–orbit coupling.", "The remaining notes are on the crystal's structure and ground state.", "Without a U, the gap in r²SCAN+rVV10 of a compound with moments on an open d shell can be several times too narrow.", "With spin–orbit coupling a gap in r²SCAN+rVV10 is usually too narrow, so it needn't be nearer the real one than the gap without.", "The magnetic orders were compared without spin–orbit coupling, which is strong on Re, and can change which is lowest.", "r²SCAN+rVV10 can choose the wrong magnetic order, or give one to a crystal that really has none."], "caution": "The crystal's structure or ground state is in some doubt; see the notes after the results.", "values": {"mean_charges_e": {"Re": 1.81, "P": 2.98, "Cl": -0.53}, "mean_basin_volumes_Å3": {"Re": 13.4, "P": 5.8, "Cl": 28.1}}, "structure": {"cell": {"a": 6.78, "b": 8.893, "c": 9.302, "alpha": 100.25, "beta": 95.46, "gamma": 96.22}, "sites": [["Re", "2i", 0.1135, 0.1285, 0.1731], ["P", "2i", 0.4517, 0.3149, 0.7212], ["Cl", "2i", 0.0168, 0.7438, 0.6251], ["Cl", "2i", 0.084, 0.3393, 0.0579], ["Cl", "2i", 0.1287, 0.9126, 0.2844], ["Cl", "2i", 0.2199, 0.9853, 0.9489], ["Cl", "2i", 0.2381, 0.4463, 0.7303], ["Cl", "2i", 0.337, 0.5947, 0.3779], ["Cl", "2i", 0.3458, 0.1111, 0.6115], ["Cl", "2i", 0.4431, 0.2153, 0.2601], ["Cl", "2i", 0.4406, 0.6946, 0.0798]], "relaxed_in": "r²SCAN+rVV10", "starting_structure": "a measured one from the Crystallography Open Database"}, "ground_state": {"method": "r²SCAN+rVV10", "program": "our DFT code", "energy_above_hull_meV_per_atom": 0, "magnetic_order": "antiferromagnetic"}, "notes_on_the_results": {"notes": ["The remaining notes are on the crystal's structure and ground state.", "The ground state's band edges weren't searched for again with spin–orbit coupling, so its gap with that may be too wide."]}, "run_times": {"this_property": ["Our DFT code, r²SCAN+rVV10 single point with Bader charges (44 atoms, 48 k-points, spin-polarised): 1.7 min on 16 vCPUs (AMD EPYC)."]}}